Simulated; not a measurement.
{"formula": "MnGeON", "space_group": "P4/nmm", "property": "magnetic ground state among collinear orders", "method": {"name": "r²SCAN+rVV10", "program": "dft", "known_error": "On metals of V to Ni other than oxides and halides in our tests, it told rightly whether a magnet has a net moment or is an antiferromagnet in 82 of 96, made strong magnets' net moments 14% too large on average, and gave moments to 13 of 22 that have no magnetic order. Its competing phases and elements may have used one too. Put on one zero, their energies agreed within 0.13 meV per atom in nine of ten, but about one magnetic run in fifty ended in another state."}, "notes": ["The moments are spins alone, and a site's is that within a sphere whose radius is about 0.4 of its atom's shortest bond.", "r²SCAN+rVV10 can give a metal moments that are too large, or that the real one lacks, and can choose the wrong order."], "caution": "Some of these results are doubtful; see the notes after them.", "values": {"magnetic_order": "antiferromagnetic", "kind_of_order_is_decided_in_this_method": true, "net_moment_μB_per_formula_unit": 0.0, "site_moments_μB": {"Mn": [2.88, -2.88]}, "list_of_orders": [{"order": "the ground state's order (spins opposed in all of the Mn–Mn pairs at 2.61 Å, none at 3.69 Å and none at 8.01 Å)", "energy_meV_per_magnetic_atom": -423}, {"order": "spins opposed in all of the Mn–Mn pairs at 2.61 Å, none at 3.69 Å and half at 8.01 Å", "energy_meV_per_magnetic_atom": -423}, {"order": "spins opposed in all of the Mn–Mn pairs at 2.61 Å, none at 3.69 Å and all at 8.01 Å", "energy_meV_per_magnetic_atom": -423}, {"order": "spins opposed in 3/4 of the Mn–Mn pairs at 2.61 Å, half at 3.69 Å and all at 8.01 Å", "energy_meV_per_magnetic_atom": -273}, {"order": "spins opposed in half of the Mn–Mn pairs at 2.61 Å, all at 3.69 Å and all at 8.01 Å", "energy_meV_per_magnetic_atom": -35}, {"order": "parallel spins", "energy_meV_per_magnetic_atom": 0}]}, "structure": {"origin_choice": 2, "cell": {"a": 3.658, "c": 8.146}, "sites": [["Mn", "2a", 0.75, 0.25, 0], ["Ge", "2c", 0.25, 0.25, 0.3772], ["O", "2b", 0.75, 0.25, 0.5], ["N", "2c", 0.25, 0.25, 0.9292]], "relaxed_in": "r²SCAN+rVV10", "starting_structure": "a calculated one from the Open Quantum Materials Database"}, "ground_state": {"method": "r²SCAN+rVV10", "program": "dft", "energy_above_hull_meV_per_atom": 349}, "notes_on_the_results": {"notes": ["By their coarse meshes of k-points, the list's energies can be several meV off.", "Another structure of this formula, one from OQMD in space group Pmc2_1, lies 8 meV per atom below the crystal.", "Spins are opposed in all of the Mn–Mn pairs at 2.59 Å and in none at 3.66 Å. The spins form alternating (100) layers, 1.8 Å apart. The pairs that N bridges at over 140° are Mn–N–Mn at 3.66 Å (145°), all parallel.", "This is the lowest state found from 12 collinear starts. The list's distances and energies, per Mn, are from rougher runs with fewer k-points, on the structure relaxed from parallel spins. With the two compared states relaxed and with the full k-points, this state lies 434 meV per Mn below parallel spins. The list leaves out further states, from −166 up.", "The ground state's bands, in r²SCAN+rVV10, touch or overlap only slightly, and that functional can close a real gap."]}}